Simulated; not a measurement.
{"formula": "SrAgAlSn2", "space_group": "I-4m2", "property": "relaxed structure and formation energy", "method": {"name": "r²SCAN", "program": "dft", "known_error": "On alloys and other crystals with few anions or none in our tests, it missed measured formation enthalpies by 0.05 eV per atom and volumes by 1.5% on average. Its competing phases and elements may have used any of our builds. Put on one zero, their energies agreed within 0.13 meV per atom in nine of ten, but about one magnetic run in fifty ended in another state."}, "notes": ["A learned potential took the relaxation's first steps, and DFT finished it. No distortion of lower symmetry was looked for, except any that an order of spins or orbitals brings, so the crystal may be unstable against one.", "The values with spin–orbit coupling rest on a further run, with no atom moved. All the others leave it out.", "The hull is built from a list of measured and predicted phases of these elements, in the same method. Most of those were relaxed by a learned potential and then loosely by DFT, which in a few left the potential's cell as it was.", "In our tests the cohesive energies of 22 transition metals missed by 0.4 eV per atom on average, and a compound carries its elements' errors in proportion.", "The states at the Fermi level are averaged over about 0.1 eV.", "The formation energy is relative to fcc Sr (ferromagnetic in r²SCAN, unlike the real metal; the moments lower that metal by about 8 meV per Sr atom), fcc Ag, fcc Al and grey Sn.", "Our list of phases has no other structure of this formula, so none was compared.", "r²SCAN puts grey tin, the reference for Sn, about 0.1 eV per atom too far below white tin, the metal (against the real difference in Mehl et al., arXiv:2010.07168). So a metal's formation energy can be about 0.1 eV too high for each Sn atom, as our fit to measured intermetallics also finds, with a wide scatter. That changes its energy above the hull only where elemental Sn is a competing phase."], "structure": {"cell": {"a": 4.712, "c": 11.679}, "sites": [["Sr", "2a", 0, 0, 0], ["Ag", "2c", 0, 0.5, 0.25], ["Al", "2d", 0, 0.5, 0.75], ["Sn", "4e", 0, 0, 0.3785]], "relaxed_in": "r²SCAN", "before_relaxation": {"source": "a calculated one from the Alexandria database", "space_group": "I-4m2", "cell": {"a": 4.749, "c": 11.767}, "sites": [["Sr", "2a", 0, 0, 0], ["Ag", "2c", 0, 0.5, 0.25], ["Al", "2d", 0, 0.5, 0.75], ["Sn", "4e", 0, 0, 0.3782]]}}, "values": {"formation_energy_eV_per_atom": -0.312, "energy_above_hull_meV_per_atom": 68, "cohesive_energy_eV_per_atom": 3.27, "band_gap_eV": 0.0, "states_at_fermi_level_per_eV_per_atom": 0.29, "unenhanced_sommerfeld_coefficient_mJ_per_K2_per_mol_of_atoms": 0.68, "density_g_per_cm3": 5.89, "volume_Å3_per_atom": 25.93, "magnetic_order": "none", "formation_energy_with_spin_orbit_eV_per_atom": -0.312, "band_gap_with_spin_orbit_eV": 0.0, "states_at_fermi_level_with_spin_orbit_per_eV_per_atom": 0.29, "dimensions_of_bonding": 3, "is_polar": false, "nearest_neighbours_Å": {"Ag–Sn": 2.79, "Al–Sn": 2.79, "Sr–Sn": 3.62}, "neighbours": {"Sr": "8 Sn at 3.62 Å, 4 Ag at 3.75 Å and 4 Al at 3.75 Å", "Ag": "4 Sn at 2.79 Å, 4 Al at 3.33 Å and 4 Sr at 3.75 Å", "Al": "4 Sn at 2.79 Å, 4 Ag at 3.33 Å and 4 Sr at 3.75 Å", "Sn": "2 Ag at 2.79 Å, 2 Al at 2.79 Å, 1 Sn at 2.84 Å and 4 Sr at 3.62 Å"}, "lowest_mixture_of_other_formulas": [{"formula": "SrSn2", "space_group": "P6_3mc", "share_of_atoms": 0.6, "formation_energy_eV_per_atom": -0.604, "structure_is_by_analogy": true}, {"formula": "AgAl", "space_group": "Pmmn", "share_of_atoms": 0.4, "formation_energy_eV_per_atom": -0.043, "structure_is_from": "Alexandria"}], "energy_above_that_mixture_meV_per_atom": 68}, "notes_on_the_results": {"notes": ["No moments survive from a start with parallel spins.", "Its electrons could fill whole bands, but these overlap the next by at least 0.73 eV."]}, "run_times": {"relaxation_and_ground_state": ["The learned potential PET-MAD, first guess at the structure, which DFT may not use (5 atoms): 11 s on 4 vCPUs (AMD EPYC).", "r²SCAN single point, 4 runs (5 atoms): from 8 s (75 k-points, spin-polarised) to 16 s (864 k-points) on 4 vCPUs, summing to 42 s.", "r²SCAN relaxation (5 atoms, 288 k-points, 7 steps): 20 s on 4 vCPUs (Intel Xeon).", "r²SCAN relaxation (5 atoms, 864 k-points, 5 steps): 10 s on 16 vCPUs (AMD EPYC).", "r²SCAN single point with band energies, 3 runs (5 atoms, 400 k-points): from 9 s (bands at 10 k-points) to 20 s (bands at 153 k-points) on 4 vCPUs (AMD EPYC), summing to 40 s.", "r²SCAN single point with band energies (5 atoms, 400 k-points, bands at 546 k-points): 15 s on 16 vCPUs (AMD EPYC).", "r²SCAN single point with density of states (5 atoms, 147 k-points, 1,176-point k-mesh for the density of states): 13 s on 4 vCPUs (AMD EPYC).", "r²SCAN+SOC single point with density of states (5 atoms, 147 k-points, 1,176-point k-mesh for the density of states): 15 s on 16 vCPUs (AMD EPYC).", "Together these used 19 vCPU-minutes."]}}